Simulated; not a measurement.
{"formula": "Sc3CrO6", "space_group": "R-3", "property": "the optical frequencies, with the atoms that move in each", "method": {"name": "lattice dynamics at Γ, starting from the crystal as relaxed in revPBE", "program": "our DFT code", "run_in": "revPBE", "as_run": ["Our DFT code calculated the vibrations at Γ by perturbation theory in revPBE, for the relaxed crystal, in its magnetic order and averaged over that order's domains."], "in_general": "The harmonic frequencies at the zone centre of the primitive cell are calculated in the ground state's own method and magnetic order, for a metal or an insulator. They leave out the longitudinal shift, anharmonicity and the rest of the zone, so they can't show that a crystal is stable. Against 15 or more crystals' measurements, r²SCAN's and HSE06's highest frequency was typically 2 or 3% off, more if soft. Our DFT code gives the force constants, or VASP the forces on displaced atoms, from which our own scripts take them. The scripts impose the crystal's symmetry and the acoustic sum rule, and find the modes."}, "notes": ["Our DFT code calculated the vibrations at Γ by perturbation theory in revPBE, for the relaxed crystal, in its magnetic order and averaged over that order's domains."], "values": {"lowest_optical_vibration_at_Γ_in_cm⁻¹": 158, "highest_vibration_at_Γ_without_the_longitudinal_shift_in_cm⁻¹": 647}, "structure": {"cell": {"a": 8.876, "c": 10.352}, "sites": [["Sc", "18f", 0.0428, 0.267, 0.2052], ["Cr", "3a", 0, 0, 0], ["Cr", "3b", 0, 0, 0.5], ["O", "18f", 0.0253, 0.2091, 0.401], ["O", "18f", 0.0272, 0.1864, 0.8782]], "relaxed_in": "revPBE", "starting_structure": "a calculated one from the Alexandria database"}, "notes_on_the_results": {"notes": ["Optical vibrations at Γ in cm⁻¹, each with the element that has the largest share of its kinetic energy: 158 (×2, 60% Sc), 166 (57% Sc), 197 (93% Sc), 206 (×2, 42% Cr), 217 (×2, 93% Sc), 223 (65% Sc), 232 (95% Sc), 251 (×2, 56% O), 260 (60% Cr), 284 (×2, 46% O), 291 (64% O), 294 (×2, 61% O), 299 (×2, 43% Sc), 316 (61% O), 322 (73% O), 334 (×2, 57% O), 343 (×2, 73% O), 351 (88% O), 363 (×2, 72% Sc), 369 (69% O), 369 (×2, 59% O), 371 (88% O), 386 (63% O), 388 (×2, 84% O), 399 (×2, 62% O), 406 (87% O), 412 (95% O), 428 (×2, 75% O), 430 (59% O), 472 (×2, 95% O), 486 (×2, 92% O), 494 (75% O), 526 (×2, 99% O), 551 (97% O), 590 (×2, 91% O), 593 (×2, 97% O), 616 (96% O), 647 (98% O). In a polar crystal these are the transverse frequencies.", "Each element's frequency in cm⁻¹, if one of its atoms moved in every primitive cell, all in step, with the other atoms held, as a root mean square over sites and directions: Sc 283, Cr 312 and O 429. The root mean square of all the frequencies at Γ, with the three acoustic ones as zero, is 380 cm⁻¹."]}, "run_times": {"this_calculation": ["Our DFT code, revPBE DFPT Γ-point phonons with their ground state (40 atoms, 50 k-points, spin-polarised): 2.0 h on 16 vCPUs (Intel Xeon)."]}}